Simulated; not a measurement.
{"formula": "InAl2As3", "space_group": "Cc", "property": "point defect", "of": {"defect": "Si on Al's site", "site": ["Al", "4a", 0.0006, 0.4172, 1]}, "method": {"name": "DD-RSH-CAM supercell at one k-point, with the atoms held where r²SCAN+rVV10 left them after a search in PBEsol, and corrected for its size", "program": "VASP 6.6.1, with our DFT code for the band gap and the permittivities, and pydefect 0.10.1 for the correction", "known_error": "Seventeen donors' levels were 0.19 eV from measured ones on average, but the six deeper than 0.1 eV were 0.4 off and the worst 1.7."}, "notes": ["Charges from +1 to −1 were calculated, in a supercell of 48 atoms whose images lie 10.8 Å apart. There, at one mean-value k-point, away from Γ, VASP relaxed eleven defect structures with PBEsol, and then, with r²SCAN+rVV10, the best at each charge that the defect held. A relaxation stops, often at its first step in the second functional, once it is predicted to gain under 4 meV more in the first or 8 meV in the second, and that gain is counted. One that runs out of steps may have up to 50 meV left. The size correction (after Kumagai and Oba) uses a static permittivity of 11.4 to 11.6 by axis. Of two sites it is on the one that is lowest at a charge of +1, by 0.04 eV in PBEsol. Its other charges were started only there, and on another site its levels may differ.", "Only the nearest neighbours are listed, so longer bonds may be left out.", "The remaining notes are on the crystal's structure and ground state.", "The gap in r²SCAN+rVV10 is typically 20 to 30% too narrow, by our tests."], "caution": "Some of these results are doubtful; see the notes after them.", "structure": {"cell": {"a": 7.094, "b": 12.304, "c": 7.09, "beta": 109.35}, "sites": [["In", "4a", 0, 0.0862, 0], ["Al", "4a", 0.0007, 0.2534, 0.5007], ["Al", "4a", 0.0006, 0.4172, 1], ["As", "4a", 0.1075, 0.4178, 0.3675], ["As", "4a", 0.1329, 0.2605, 0.8693], ["As", "4a", 0.1367, 0.0926, 0.3901]], "relaxed_in": "r²SCAN+rVV10", "starting_structure": "a calculated one from the Alexandria database"}, "values": {"host_band_gap_eV": 2.17, "stable_charges": [1, -1], "further_charges_may_be_stable": true, "transition_levels": [{"charges": "+1/-1", "above_valence_band_eV": 2.16, "below_conduction_band_eV": 0.01}]}, "ground_state": {"method": "r²SCAN+rVV10", "program": "our DFT code", "energy_above_hull_meV_per_atom": 3, "magnetic_order": "none"}, "notes_on_the_results": {"notes": ["VASP then ran DD-RSH-CAM on three of the defect's structures and on the perfect cell, with the atoms held. Those are the states that were stable in r²SCAN or might become so, and the hybrid hasn't tested any other charge. The valence-band top is the perfect cell's highest level, moved by r²SCAN's step from its k-point to the true top, and the gap of 2.2 eV is DD-RSH-CAM's by our DFT code. DD-RSH-CAM's share of exact exchange falls from 100% at short range to 11% at long range, which is the inverse of the crystal's electronic permittivity, and is half way between at 0.4 Å.", "As the Fermi level rises through the gap, the defect's charge goes from +1 to −1. (+1/−1) lies 2.16 eV above the valence-band top and 0.01 eV below the conduction-band bottom. It takes more than one electron at once, but there the charge 0 lies 0.00 eV higher by a hydrogen-like estimate, so near that a negative U isn't shown.", "Counting from the valence-band top, the study from r²SCAN+rVV10's energies, in HSE06's gap of 2.0 eV, has (+1/−1) at 2.00 eV. That puts (+1/−1) 0.03 eV below HSE06's conduction-band bottom.", "At a charge of +1, it has 4 As at 2.38 to 2.41 Å, where Al had 4 As at 2.45 Å. At a charge of −1, it has 3 As at 2.39 to 2.44 Å, where Al had 4 As at 2.45 Å (of which 1 As is now 3.66 Å away), and lies 1.4 Å off the site.", "The level (+1/−1) lies so near the conduction-band bottom that the charge −1 may not be stable."]}, "run_times": {"this_property": ["Our DFT code, r²SCAN DFPT permittivity and Born charges with their ground state (12 atoms, 60 k-points, 6×6×6 k-mesh for the density and further k-points of its own for the field's response): 7 s on one H100 GPU.", "Our DFT code, RPA@r²SCAN dielectric matrix at one q-point with its ground state (12 atoms, 3 k-points, 1,218 empty bands, 150 eV screening cutoff): 51 s on 16 vCPUs (Intel Xeon).", "Our DFT code, DD-RSH-CAM single point (12 atoms, 36 k-points): 1.9 min on 16 vCPUs (AMD EPYC).", "Our DFT code, DD-RSH-CAM's screened stand-in single point with band energies (12 atoms, 36 k-points, bands at 2 k-points): 1.9 min on 16 vCPUs (AMD EPYC).", "Our DFT code, r²SCAN single point, 2 runs (12 atoms): 22 s (36 k-points) and 24 s (135 k-points) on 4 vCPUs.", "Our DFT code, r²SCAN single point with band energies, 3 runs (12 atoms): from 26 s (4×4×4 k-mesh, bands at 4 k-points) to 30 s (36 k-points, bands at 64 k-points) on 4 vCPUs (Intel Xeon), summing to 83 s.", "Our DFT code, HSE06 single point with band energies (12 atoms, 36 k-points, bands at 2 k-points): 85 s on 16 vCPUs (AMD EPYC).", "Our DFT code, r²SCAN DFPT Γ-point phonons, permittivity and Born charges with their ground state (12 atoms, 60 k-points, 6×6×6 k-mesh for the density and further k-points of its own for the field's response): 10 min on 4 vCPUs (Intel Xeon 6975P-C).", "pydefect, finite-size charge corrections, 12 runs: 2 to 3 s each on 4 vCPUs, summing to 28 s.", "Its runs, timed or not, include those on the perfect crystal, and the semilocal search for the defect's structures."]}}